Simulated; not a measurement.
{"material": "amorphous SiO₂/largely crystalline HfO₂ with an oxide layer of Ga", "family": "dipole layers between amorphous silica and largely crystalline hafnia", "design": {"dopant": "Ga", "codopant": null, "share": 50}, "added_cations_1e14_per_cm2": {"Ga": 7.26}, "method": "Learned potentials made this structure. NEP89 quenched the two films, and PET-MAD relaxed them, and then, with every mass set to 25 u, melted the middle of the stack at 5000 K, held it at 3200 K for 4.5 ps, cooled it to 1400 K in 9 ps and then to 100 K, and relaxed it. r²SCAN at 500 eV (PAW, Γ point, dipole correction) then relaxed it for up to 12 steps, towards 0.12 eV/Å. Atoms tagged 0 stayed where the potentials put them, and those tagged 2 moved as one body. The undoped stacks' and crystalline oxides' values were calculated beforehand in the DFT code, with the same PAW files. A threshold shift is the vacuum step of a blank, which is the same stack with a layer of HfO₂, less this stack's.", "check_against_measurements": "This method missed its check: for six elements, differences between mean shifts were 0.32 V off, where 0.25 was allowed and predicting no change gives 0.44. That supports a large change's direction, and not its size. The other quantities are unchecked. No measured shift was compared for Ga.", "limits": "There is no silicon channel, gate metal or fixed charge, and the layer was put at the interface by hand. The potentials have no explicit long-range electrostatics. PET-MAD's energies favour large dipoles more than r²SCAN's do, so it probably exaggerates differences between layers. The slab's free faces can set its gap. The melt's height is fixed by an assumed volume for each oxide, which the added thickness mostly repeats.", "note": "This is one small glass. Its step scatters from glass to glass by 0.6 to 1.2 V, depending on the layer, so only the mean of many is a prediction. A state's shares are as the DFT code divides it among the atoms, and another division would give other shares.", "zero_of_the_shifts": "The blank only adds HfO₂ to HfO₂, which should shift nothing, yet its vacuum step lies 0.26 ± 0.05 V from that of the stack with no layer, for an unknown cause. So the zero of these shifts is unsure by about that much, and those from the blank were mostly more negative than the measured ones.", "threshold_shift_of_all_cells_V": {"mean": 0.137, "standard_error": 0.067, "cells": 128, "mean_from_the_stack_with_no_layer": 0.402}, "r2SCAN": {"vacuum_step_hafnia_less_silica_eV": -1.968, "slab_gap_eV": 3.733, "highest_filled_state_shares": {"O": 0.93, "Si": 0.01, "Hf": 0.04, "Ga": 0.02}, "lowest_empty_state_shares": {"O": 0.57, "Si": 0.01, "Hf": 0.14, "Ga": 0.28}, "threshold_shift_V": 0.024, "largest_force_left_eV_per_angstrom": 0.096, "dopants": {"Ga": {"effective_coordination_number": 4.04, "oxygen_bond_angstrom": 1.869, "share_of_its_oxygens_on_Si": 0.31, "share_of_its_oxygens_on_Hf": 0.69}}, "Si_O_Si_bridges": 42, "oxygens_on_one_Si": 12, "O_O_bonds": 0}, "structure_from_the_learned_potentials": {"cell_angstrom": [10.5, 10.5, 29.0], "elements": "O O O O O Si Si O Si Si Si Si O O O O O O Si O O O Si O Si Si O Si Si O O O O O O Si O O O O Si O O O O Si Si Si O O O Si Si Si O O O O O O O Si O O O Si O O Si Si O O Hf Hf O Hf Hf O Hf O O O O O Hf O O O O Hf O O Hf Hf Hf Hf Hf O Hf O O Hf Hf O O O O O O O O Hf O O Hf O Hf O O O O O Hf O O Hf O O O O O Hf O O O O Hf O Hf O O O Hf O O O Ga O Ga Ga O Ga Ga Ga O O O O O Ga O Ga O O", "tags": "11100010101011010011110001001100010111001110101101010011110111000111000021212112221112111112212111112221211122222222222121111112212221112112122211111111111111111111", "positions_angstrom": [[6.944, 8.614, 12.267], [0.291, 9.347, 9.566], [0.538, 0.831, 12.487], [3.056, 2.138, 5.58], [9.836, 2.84, 7.873], [6.588, 8.017, 8.83], [10.068, 4.01, 13.225], [6.633, 6.939, 7.626], [9.18, 9.705, 9.404], [5.746, 5.693, 7.138], [5.786, 2.119, 11.636], [9.728, 3.36, 6.319], [8.54, 6.57, 11.565], [4.175, 9.959, 13.333], [7.892, 8.933, 8.675], [2.436, 9.735, 11.406], [4.562, 0.267, 6.748], [6.863, 2.815, 7.813], [6.172, 5.938, 14.197], [9.812, 3.003, 11.972], [6.335, 0.575, 11.555], [6.388, 7.206, 10.195], [1.737, 2.535, 6.414], [1.404, 1.349, 7.49], [3.181, 6.99, 6.993], [2.001, 6.303, 9.516], [0.522, 5.616, 8.822], [4.098, 9.515, 7.614], [1.867, 9.153, 9.976], [2.984, 7.596, 12.92], [2.936, 9.624, 8.766], [5.341, 8.984, 8.503], [10.031, 4.957, 6.444], [8.655, 10.148, 10.88], [1.696, 6.51, 6.592], [0.572, 2.086, 11.518], [1.7, 7.579, 10.391], [3.094, 4.997, 13.099], [3.284, 7.019, 8.628], [5.412, 4.876, 8.499], [2.798, 9.212, 12.918], [0.578, 1.719, 9.964], [6.901, 2.975, 12.366], [1.871, 3.975, 7.182], [4.415, 1.979, 12.57], [6.883, 3.196, 6.218], [2.06, 4.58, 11.939], [4.407, 0.978, 13.855], [3.531, 8.483, 6.492], [1.885, 3.0, 11.829], [0.426, 2.668, 5.458], [3.173, 6.368, 13.927], [5.512, 3.273, 8.613], [0.095, 1.511, 8.446], [6.144, 4.448, 14.786], [7.226, 6.958, 14.779], [2.512, 5.145, 10.509], [1.789, 9.511, 14.207], [6.562, 4.777, 6.089], [6.103, 6.12, 12.583], [8.232, 10.45, 13.522], [7.031, 7.1, 11.673], [9.449, 0.382, 8.348], [4.343, 6.039, 6.413], [8.344, 2.953, 5.611], [7.513, 10.1, 12.049], [5.472, 2.726, 10.148], [4.635, 6.491, 14.681], [0.892, 5.282, 7.284], [4.426, 1.811, 6.371], [4.299, 2.592, 7.794], [5.72, 2.302, 5.523], [7.383, 1.98, 23.112], [9.376, 9.515, 17.935], [2.13, 0.837, 23.531], [0.558, 1.71, 19.313], [3.882, 1.987, 23.111], [5.879, 2.344, 19.287], [9.366, 4.533, 18.069], [2.127, 6.09, 23.539], [0.38, 3.24, 21.533], [9.13, 8.53, 23.48], [2.244, 2.806, 18.916], [0.801, 5.25, 17.564], [3.859, 6.719, 19.776], [5.635, 0.836, 23.534], [8.155, 0.672, 17.656], [8.24, 7.811, 18.418], [2.124, 0.585, 20.121], [7.289, 6.446, 19.598], [5.846, 1.225, 14.591], [0.378, 5.766, 21.724], [3.878, 7.24, 23.109], [0.419, 6.72, 16.099], [9.131, 9.898, 22.002], [4.888, 9.196, 18.167], [7.602, 1.278, 19.561], [3.473, 0.522, 17.835], [10.314, 9.954, 13.585], [9.009, 10.202, 19.848], [9.128, 6.088, 23.542], [0.38, 1.983, 23.112], [5.632, 9.901, 22.006], [5.505, 5.132, 19.906], [5.63, 6.092, 23.538], [7.247, 4.935, 18.069], [4.487, 3.23, 17.237], [3.244, 8.341, 18.908], [7.383, 0.515, 21.714], [5.63, 3.279, 23.486], [9.131, 3.275, 23.494], [2.129, 9.904, 22.003], [2.127, 8.532, 23.475], [0.379, 8.492, 21.522], [7.381, 7.237, 23.111], [0.379, 0.518, 21.716], [9.13, 4.647, 22.019], [7.39, 3.238, 21.533], [5.626, 8.533, 23.481], [10.144, 7.177, 14.419], [3.881, 8.492, 21.523], [8.72, 4.648, 13.736], [1.928, 10.093, 16.372], [2.354, 5.3, 19.97], [0.402, 3.382, 14.461], [7.412, 0.376, 15.649], [5.67, 7.662, 19.525], [7.385, 8.487, 21.524], [3.879, 5.765, 21.726], [5.772, 7.707, 16.977], [3.884, 0.518, 21.718], [5.63, 4.653, 22.016], [2.132, 3.278, 23.486], [10.489, 8.574, 12.271], [10.331, 2.82, 17.43], [9.078, 5.312, 19.864], [0.378, 7.239, 23.108], [5.433, 10.413, 19.792], [3.82, 1.465, 19.66], [9.129, 0.832, 23.532], [8.335, 9.123, 16.144], [7.382, 5.764, 21.725], [2.127, 4.651, 22.015], [3.882, 3.24, 21.529], [9.118, 2.498, 19.545], [3.431, 8.768, 16.402], [7.615, 7.355, 16.497], [8.274, 2.222, 15.299], [4.551, 1.539, 16.569], [5.694, 3.979, 18.387], [0.145, 0.493, 15.454], [9.914, 6.916, 12.644], [4.072, 7.012, 16.441], [7.392, 3.371, 14.043], [0.601, 0.233, 17.999], [2.312, 6.384, 15.304], [0.563, 5.212, 12.49], [9.088, 6.03, 16.702], [0.548, 8.53, 16.896], [10.15, 2.26, 15.691], [3.754, 5.792, 17.821], [2.337, 4.57, 18.292], [5.791, 0.149, 16.854], [3.358, 1.156, 15.163]]}, "structure_after_r2SCAN": {"cell_angstrom": [10.5, 10.5, 29.0], "elements": "O O O O O Si Si O Si Si Si Si O O O O O O Si O O O Si O Si Si O Si Si O O O O O O Si O O O O Si O O O O Si Si Si O O O Si Si Si O O O O O O O Si O O O Si O O Si Si O O Hf Hf O Hf Hf O Hf O O O O O Hf O O O O Hf O O Hf Hf Hf Hf Hf O Hf O O Hf Hf O O O O O O O O Hf O O Hf O Hf O O O O O Hf O O Hf O O O O O Hf O O O O Hf O Hf O O O Hf O O O Ga O Ga Ga O Ga Ga Ga O O O O O Ga O Ga O O", "tags": "11100010101011010011110001001100010111001110101101010011110111000111000021212112221112111112212111112221211122222222222121111112212221112112122211111111111111111111", "positions_angstrom": [[6.968, 8.721, 12.211], [0.288, 9.299, 9.499], [0.484, 0.949, 12.541], [3.056, 2.138, 5.58], [9.836, 2.84, 7.873], [6.588, 8.017, 8.83], [10.172, 4.205, 13.117], [6.633, 6.939, 7.626], [9.185, 9.698, 9.381], [5.746, 5.693, 7.138], [5.849, 2.25, 11.613], [9.728, 3.36, 6.319], [8.64, 6.758, 11.475], [4.225, 10.159, 13.244], [7.892, 8.933, 8.675], [2.437, 9.827, 11.347], [4.562, 0.267, 6.748], [6.863, 2.815, 7.813], [6.307, 6.119, 14.173], [9.866, 3.167, 11.909], [6.383, 0.706, 11.578], [6.394, 7.223, 10.197], [1.737, 2.535, 6.414], [1.404, 1.349, 7.49], [3.181, 6.99, 6.993], [2.007, 6.316, 9.503], [0.522, 5.616, 8.822], [4.098, 9.515, 7.614], [1.857, 9.163, 9.958], [3.128, 7.761, 12.852], [2.936, 9.624, 8.766], [5.341, 8.984, 8.503], [10.031, 4.957, 6.444], [8.665, 10.222, 10.824], [1.696, 6.51, 6.592], [0.584, 2.157, 11.52], [1.718, 7.585, 10.407], [3.187, 5.133, 13.055], [3.284, 7.019, 8.628], [5.412, 4.876, 8.499], [2.864, 9.369, 12.854], [0.581, 1.728, 9.974], [6.963, 3.155, 12.282], [1.871, 3.975, 7.182], [4.46, 2.185, 12.51], [6.883, 3.196, 6.218], [2.153, 4.658, 11.907], [4.457, 1.17, 13.768], [3.531, 8.483, 6.492], [1.907, 3.083, 11.832], [0.426, 2.668, 5.458], [3.292, 6.524, 13.853], [5.512, 3.273, 8.613], [0.095, 1.511, 8.446], [6.332, 4.643, 14.794], [7.339, 7.188, 14.696], [2.596, 5.161, 10.457], [1.875, 9.674, 14.143], [6.562, 4.777, 6.089], [6.238, 6.201, 12.561], [8.276, 10.569, 13.463], [7.112, 7.205, 11.633], [9.449, 0.382, 8.348], [4.343, 6.039, 6.413], [8.344, 2.953, 5.611], [7.558, 10.204, 12.007], [5.484, 2.767, 10.134], [4.759, 6.655, 14.617], [0.892, 5.282, 7.284], [4.426, 1.811, 6.371], [4.299, 2.592, 7.794], [5.72, 2.302, 5.523], [7.542, 2.542, 22.946], [9.579, 9.908, 17.775], [2.29, 1.399, 23.365], [0.669, 2.074, 19.172], [4.042, 2.549, 22.945], [6.039, 2.811, 19.136], [9.501, 4.865, 17.951], [2.287, 6.652, 23.373], [0.539, 3.802, 21.367], [9.29, 9.092, 23.314], [2.361, 3.207, 18.787], [0.931, 5.588, 17.452], [4.016, 7.148, 19.598], [5.794, 1.399, 23.368], [8.33, 1.021, 17.468], [8.418, 8.248, 18.284], [2.292, 1.004, 19.948], [7.446, 6.867, 19.411], [5.904, 1.421, 14.487], [0.537, 6.328, 21.558], [4.037, 7.802, 22.943], [0.572, 7.057, 15.994], [9.29, 10.46, 21.836], [5.068, 9.603, 18.05], [7.722, 1.682, 19.339], [3.627, 0.895, 17.697], [10.347, 9.974, 13.625], [9.248, 10.724, 19.679], [9.287, 6.65, 23.376], [0.539, 2.545, 22.946], [5.791, 10.464, 21.84], [5.661, 5.587, 19.737], [5.789, 6.655, 23.372], [7.386, 5.352, 17.893], [4.57, 3.562, 17.142], [3.395, 8.76, 18.73], [7.542, 1.077, 21.548], [5.789, 3.841, 23.32], [9.29, 3.837, 23.328], [2.289, 10.466, 21.837], [2.286, 9.094, 23.309], [0.539, 9.054, 21.356], [7.54, 7.8, 22.945], [0.539, 1.081, 21.55], [9.289, 5.21, 21.853], [7.549, 3.8, 21.367], [5.786, 9.095, 23.315], [10.268, 7.563, 14.308], [4.04, 9.054, 21.357], [8.844, 4.906, 13.605], [2.098, 10.416, 16.274], [2.505, 5.756, 19.798], [0.52, 3.627, 14.359], [7.539, 0.663, 15.499], [5.831, 8.112, 19.396], [7.544, 9.049, 21.358], [4.038, 6.327, 21.56], [5.969, 8.095, 16.852], [4.043, 1.08, 21.552], [5.79, 5.215, 21.85], [2.291, 3.84, 23.32], [10.545, 8.783, 12.142], [10.489, 3.143, 17.287], [9.227, 5.759, 19.695], [0.538, 7.802, 22.942], [5.624, 10.878, 19.64], [3.963, 1.925, 19.466], [9.288, 1.394, 23.366], [8.552, 9.439, 15.96], [7.541, 6.326, 21.559], [2.287, 5.213, 21.849], [4.041, 3.802, 21.363], [9.202, 2.968, 19.341], [3.634, 9.12, 16.236], [7.803, 7.705, 16.359], [8.423, 2.458, 15.124], [4.687, 1.892, 16.409], [5.812, 4.422, 18.206], [0.263, 0.724, 15.405], [10.035, 7.108, 12.533], [4.277, 7.395, 16.304], [7.528, 3.618, 13.903], [0.812, 0.592, 17.885], [2.423, 6.627, 15.21], [0.674, 5.385, 12.391], [9.25, 6.395, 16.585], [0.722, 8.849, 16.796], [10.297, 2.495, 15.583], [3.949, 6.159, 17.673], [2.496, 4.954, 18.147], [5.958, 0.554, 16.787], [3.427, 1.416, 15.066]]}, "run_times": ["melt and quench of 2 cells with the learned potential PET-MAD, 64 runs (164 atoms): 2,658 to 6,344 s each on 4 vCPUs (AMD EPYC, Intel Xeon).", "r²SCAN relaxation, 128 runs (164 atoms): 89 to 1,094 s each on 16 vCPUs (AMD EPYC, Intel Xeon).", "HSE06 single point, 4 runs (164 atoms): 358 to 728 s each on 16 vCPUs (AMD EPYC, Intel Xeon)."]}